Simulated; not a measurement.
{"formula": "In2IrO6", "space_group": "Pnnm", "property": "lattice thermal conductivity", "of": {"temperature_K": 300}, "method": {"name": "the phonons' Boltzmann equation with three-phonon, four-phonon and isotope scattering but none by spins, and wave-like tunnelling between branches, on forces from r²SCAN", "program": "The DFT code, phono3py 4.13 and FourPhonon 1.3, with our own scripts for the force constants", "known_error": "In our test of r²SCAN near 300 K on 44 crystals that are bonded in three dimensions, it lay typically 13% above single crystals' measured values and 50% above polycrystals', and one in ten was off by a factor of 2. None of those was a metal or a magnet, or held hydrogen."}, "notes": ["The crystal is taken as perfectly ordered, and any mixing of its elements on one kind of site, as in a solid solution, would usually lower the conductivity, and greatly if their masses differ widely.", "The conductivity is a mean over directions, for the perfect lattice as it is at 0 K, whether or not that survives to this temperature.", "The strongest bonds set the cubic forces' share, which says little of a loosely held atom.", "The carriers' medians are weighted by the heat that each mode carries, and that of the free path needn't be the product of the other two. These medians follow whichever modes still carry the heat, so more scattering can raise them.", "Branches are counted from the lowest at each wavevector.", "The phonons' mesh has 405 wavevectors, and a listed mode's share of the heat is that of all its equivalent wavevectors together. The modes nearest Γ also stand for the longer waves that the mesh misses, so their shares, and those of the lowest frequencies, depend on the mesh.", "Tunnelling between branches is in the conductivity, and is left out of the shares of the heat and of the medians.", "An element's sites are numbered in the order in which the structure lists them.", "The heat capacity and the diffusivity too are the vibrations' alone.", "Wavevectors q are in the reciprocal axes of the conventional cell.", "The values leave out spin–orbit coupling.", "The remaining notes are on the crystal's structure and ground state.", "The magnetic orders were compared without spin–orbit coupling, which is strong on Ir, and can change which is lowest.", "r²SCAN can choose the wrong magnetic order, or give one to a crystal that really has none."], "caution": "Some of these results are doubtful; see the notes after them.", "structure": {"cell": {"a": 5.049, "b": 5.38, "c": 8.784}, "sites": [["In", "4e", 0, 0, 0.2004], ["Ir", "2c", 0, 0.5, 0], ["O", "4g", 0.1915, 0.1994, 0], ["O", "8h", 0.2123, 0.6581, 0.1575]], "relaxed_in": "r²SCAN", "starting_structure": "a calculated one from the Alexandria database"}, "values": {"conductivity_W_per_m_K": 6.0, "conductivity_by_axis_W_per_m_K": {"a": 4.3, "b": 7.5, "c": 6.2}, "isotopically_pure_conductivity_W_per_m_K": 6.0, "conductivity_in_100_nm_grains_W_per_m_K": 3.7, "conductivity_by_axis_within_one_100_nm_grain_W_per_m_K": {"a": 2.3, "b": 5.0, "c": 3.8}, "frequency_below_which_heat_is_carried_in_100_nm_grains_cm-1": {"50%": 65, "90%": 170}, "percent_of_heat_by_the_lowest_three_branches_in_100_nm_grains": 57, "lattice_thermal_diffusivity_mm2_per_s": 2.5, "isochoric_heat_capacity_MJ_per_m3_K": 2.4, "heat_carriers": {"median_free_path_nm": 50, "median_speed_km_per_s": 2.3, "median_lifetime_ps": 19, "percent_of_heat_capacity_that_carries_half_the_heat": 0.75}, "frequency_below_which_heat_is_carried_cm-1": {"50%": 50, "90%": 134}, "percent_of_heat_by_frequency_cm-1": {"0 to 20": 11, "20 to 40": 28, "40 to 60": 23, "60 to 80": 14, "80 to 100": 9, "100 to 120": 4, "120 to 140": 2, "140 to 160": 3, "160 to 180": 2, "180 to 200": 1, "over 200": 4}, "percent_of_heat_by_branch": {"1": 25, "2": 24, "3": 21, "4": 7, "5": 7, "6": 2, "7 to 54": 14}, "modes_that_carry_the_most_heat": [{"branch": 3, "at": "q = (1/9, 0, 0)", "equivalent_wavevectors": 2, "frequency_cm-1": 28, "speed_km_per_s": 3.6, "lifetime_ps": 80, "percent_of_heat": 2.9}, {"branch": 3, "at": "q = (1/9, 1/9, 0)", "equivalent_wavevectors": 4, "frequency_cm-1": 50, "speed_km_per_s": 5.1, "lifetime_ps": 23, "percent_of_heat": 2.8}, {"branch": 3, "at": "q = (0, 0, 1/5)", "equivalent_wavevectors": 2, "frequency_cm-1": 41, "speed_km_per_s": 5.3, "lifetime_ps": 33, "percent_of_heat": 2.7}, {"branch": 3, "at": "q = (0, 1/9, 0)", "equivalent_wavevectors": 2, "frequency_cm-1": 40, "speed_km_per_s": 5.6, "lifetime_ps": 32, "percent_of_heat": 2.5}, {"branch": 2, "at": "q = (1/9, 0, 0)", "equivalent_wavevectors": 2, "frequency_cm-1": 19, "speed_km_per_s": 2.5, "lifetime_ps": 140, "percent_of_heat": 2.4}, {"branch": 2, "at": "q = (0, 0, 1/5)", "equivalent_wavevectors": 2, "frequency_cm-1": 22, "speed_km_per_s": 2.8, "lifetime_ps": 100, "percent_of_heat": 2.4}, {"branch": 1, "at": "q = (1/9, 0, 0)", "equivalent_wavevectors": 2, "frequency_cm-1": 18, "speed_km_per_s": 2.4, "lifetime_ps": 140, "percent_of_heat": 2.3}, {"branch": 1, "at": "q = (1/9, 0, 1/5)", "equivalent_wavevectors": 4, "frequency_cm-1": 18, "speed_km_per_s": 1.9, "lifetime_ps": 130, "percent_of_heat": 2.2}], "heat_capacity_weighted_anharmonic_linewidth_percent_of_frequency": 2.3, "cubic_forces_at_classical_thermal_displacements_percent_of_harmonic": 15, "four_phonon_percent_of_heat_carrying_phonons_scattering": 6, "tunnelling_percent_of_conductivity": 4}, "ground_state": {"method": "r²SCAN", "program": "dft", "energy_above_hull_meV_per_atom": 86, "magnetic_order": "antiferromagnetic"}, "notes_on_the_results": {"notes": ["The force constants were fitted to the forces in 40 randomly displaced supercells, without the long-range forces of Born charges, which couldn't be calculated.", "The forces are those of the antiferromagnetic state that was calculated, at 0 K. Its spins then have less symmetry than the crystal, so the fit averages the force constants over their domains, and misses the harmonic forces by 2.0%. Heat that the spins carry is left out, and so is their scattering of phonons. That scattering would lower the lattice's part, above all where the spins are disordered. In our test at 300 K, MnF₂, MnO and MnTe, and NiO and Fe₂O₃ with a U, came out at 0.7 to 1.4 times their measured conductivities, but Cr₂O₃ at 3.4 times.", "The conductivity would be 6% higher without four-phonon scattering, and 1% lower in the relaxation-time approximation.", "Our own correction for the longest sound waves, which phono3py's mesh samples poorly, gives 16% of the conductivity.", "The grains' walls are taken to scatter every phonon. The conductivity in grains includes 0.25 W/(m K) of tunnelling, which was calculated again with the walls' scattering added to the modes' widths. The values by axis within one grain include tunnelling.", "Tunnelling isn't calculated again for the mean values without four-phonon scattering and with one isotope of each element, but is held at 0.25 W/(m K).", "By the fitted force constants, the lowest optical mode at Γ is 71 cm⁻¹, moving the atoms mostly along a, with 67% of its kinetic energy on Ir, 18% on In and 15% on O; and the lowest mode of the waves that double the cell, at q = (0, 0, 1/2), is 40 cm⁻¹, moving the atoms mostly along a, with 44% of its kinetic energy on In, 38% on Ir and 18% on O (13% on O2). A mode can be low because its atoms are heavy, so these shares needn't show which atom is held most loosely.", "A separate calculation of its harmonic spectrum, by frozen waves, found no imaginary mode at its own wavevectors.", "The remaining notes are on the crystal's structure and ground state.", "Without a U, the gap in r²SCAN of a compound with moments on an open d shell can be several times too narrow."]}, "run_times": {"this_property": ["Drawing of randomly displaced supercells: 3 s on 4 vCPUs (AMD EPYC).", "r²SCAN single point, 44 runs (spin-polarised): from 26 s (108 atoms, 4 k-points) to 2.5 min (180 atoms, 2×2×2 k-mesh) on 16 vCPUs (AMD EPYC), summing to 51 min.", "PBEsol+U single point, 8 runs (36 atoms, spin-polarised): from 6 s (3×3×3 k-mesh) to 34 s (128 k-points) on 16 vCPUs (AMD EPYC), summing to 2.1 min.", "PBEsol+U search for the lowest filling of the orbitals (36 atoms, 8 k-points, spin-polarised, light settings): 13 s on 4 vCPUs (AMD EPYC).", "PBEsol+U relaxation (36 atoms, 36 k-points, spin-polarised, 4 steps): 20 s on 16 vCPUs (AMD EPYC).", "PBEsol+U single point with band energies, 4 runs (36 atoms, 90 k-points, spin-polarised): from 27 s (bands at 10 k-points) to 71 s (bands at 111 k-points) on 16 vCPUs (AMD EPYC), summing to 2.8 min.", "phono3py and FourPhonon, phonon Boltzmann transport with three-phonon scattering and randomly sampled four-phonon processes, after a fit of force constants to given forces (18 atoms, 405 three-phonon q-points): 2.4 min on 16 vCPUs (AMD EPYC).", "Together these used 16 vCPU-hours."]}}